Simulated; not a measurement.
{"formula": "CsNaWBr6", "space_group": "P-31c", "property": "magnetic ground state among collinear orders", "method": {"name": "r²SCAN+U+rVV10 (U = 3 eV on W)", "program": "dft", "known_error": "On oxides and halides with a U in our tests, it told rightly whether a magnet has a net moment or is an antiferromagnet in 158 of 184, missed measured ordered moments by 0.3 μB on average, and gave an order to 10 of 11 that really have none. Its competing phases and elements may have used any of our builds. Put on one zero, their energies agreed within 0.13 meV per atom in nine of ten, but about one magnetic run in fifty ended in another state."}, "notes": ["The moments are spins alone, and a site's is that within a sphere whose radius is about 0.4 of its atom's shortest bond. That holds only a third to three quarters of a 4d or 5d ion's spin.", "The values with spin–orbit coupling rest on a further run, with no atom moved and the spins started along c. All the others leave it out.", "The magnetic orders were compared without spin–orbit coupling, which is strong on W, and can change which is lowest."], "caution": "Some of these results are doubtful; see the notes after them.", "values": {"magnetic_order": "ferromagnetic", "kind_of_order_is_decided_in_this_method": false, "net_moment_μB_per_formula_unit": 2.0, "magnetisation_T": 0.067, "site_moments_μB": {"W": 1.41}, "with_spin_orbit": {"sizes_of_spin_moments_μB": {"W": 1.36}, "net_spin_moment_μB_per_formula_unit": 1.94}, "without_it_on_the_same_k_points": {"sizes_of_spin_moments_μB": {"W": 1.41}, "net_spin_moment_μB_per_formula_unit": 2.0}, "list_of_orders": [{"order": "spins opposed in 2/3 of the W–W pairs at 7.12 Å and 1/3 at 8.90 Å", "energy_meV_per_magnetic_atom": -0.4}, {"order": "spins opposed in 2/3 of the W–W pairs at 7.12 Å and half at 8.90 Å", "energy_meV_per_magnetic_atom": -0.3}, {"order": "spins opposed in 2/3 of the W–W pairs at 7.12 Å and 2/3 at 8.90 Å", "energy_meV_per_magnetic_atom": -0.2}, {"order": "spins opposed in none of the W–W pairs at 7.12 Å and all at 8.90 Å", "energy_meV_per_magnetic_atom": -0.1}, {"order": "parallel spins", "energy_meV_per_magnetic_atom": 0}]}, "structure": {"cell": {"a": 7.12, "c": 15.782}, "sites": [["Cs", "2b", 0, 0, 0], ["Na", "2c", "1/3", "2/3", 0.25], ["W", "2d", "2/3", "1/3", 0.25], ["Br", "12i", 0.0372, 0.3781, 0.6558]], "relaxed_in": "r²SCAN+U+rVV10 (U = 3 eV on W)", "starting_structure": "a calculated one from the Alexandria database"}, "ground_state": {"method": "r²SCAN+U+rVV10", "program": "dft", "energy_above_hull_meV_per_atom": 77}, "notes_on_the_results": {"notes": ["By their coarse meshes of k-points, the list's energies can be several meV off.", "The magnetic order is undecided, since the lowest states are too close to rank with confidence. One of them has opposed spins and no net moment, and the values are for another. The spins lie 7.1 Å or more apart and hardly couple, so they would be paramagnetic at all but the lowest temperatures.", "No state is clearly lower than this one, of those found from seven collinear starts. The list's distances and energies, per W, are from rougher runs with fewer k-points, on the structure relaxed from parallel spins. With the full k-points, and relaxed only where that promised a gain, the best other state lies 0.3 meV per W lower. That is so slight that parallel spins are shown by convention. The gap depends on the order: in r²SCAN+U+rVV10 and on the same k-points, another state, with opposed spins and no net moment, has a gap that is 0.21 eV wider. The list leaves out further states, from 0.0 up.", "The electrons with a U may settle in several states, and this is the lowest that a search found in this cell.", "The gap in r²SCAN+U+rVV10 may be too narrow, but a U on Mo or W can also open a gap in a crystal that is really a metal."]}}